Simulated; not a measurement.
{"material": "amorphous SiO₂/largely crystalline HfO₂ with an oxide layer of 75% Ta and 25% Gd", "family": "dipole layers between amorphous silica and largely crystalline hafnia", "design": {"dopant": "Gd", "codopant": "Ta", "share": 75}, "added_cations_1e14_per_cm2": {"Gd": 1.81, "Ta": 5.44}, "method": "Learned potentials made this structure. NEP89 quenched the two films, and PET-MAD relaxed them, and then, with every mass set to 25 u, melted the middle of the stack at 5000 K, held it at 3200 K for 4.5 ps, cooled it to 1400 K in 9 ps and then to 100 K, and relaxed it. r²SCAN in VASP at 420 eV (PAW, Γ point, dipole correction) then relaxed it for up to 12 steps, towards 0.12 eV/Å. Atoms tagged 0 stayed where the potentials put them, and those tagged 2 moved as one body. A threshold shift is the vacuum step of a blank, which is the same stack with a layer of HfO₂, less this stack's. The learned potential is poor for open 4f shells, so it melted Y in place of Gd, and only the DFT relaxation tells the two apart. There Gd is trivalent, with its 4f electrons held in the core, so their levels are left out of the gap. Our DFT code has no PAW file of Eu, Gd or Yb with 4f in the core, so VASP calculated these cells. The undoped ones are our DFT code's.", "check_against_measurements": "This method missed its check: for six elements, differences between mean shifts were 0.32 V off, where 0.25 was allowed and predicting no change gives 0.44. That supports a large change's direction, and not its size. The other quantities are unchecked. Measured with Gd alone, in other stacks: about −0.35 V from a cap of unknown dose, though +0.11 V without the gate's silicon overlayer (Caraveo-Frescas et al., Applied Physics Letters, 2012).", "limits": "There is no silicon channel, gate metal or fixed charge, and the layer was put at the interface by hand. The potentials have no explicit long-range electrostatics. PET-MAD's energies favour large dipoles more than r²SCAN's do, so it probably exaggerates differences between layers. The slab's free faces can set its gap. The melt's height is fixed by an assumed volume for each oxide, which the added thickness mostly repeats.", "note": "This is one small glass. Its step scatters from glass to glass by 0.6 to 1.2 V, depending on the layer, so only the mean of many is a prediction. A state's shares are of its weight inside VASP's PAW spheres, and another division would give other shares.", "zero_of_the_shifts": "The blank only adds HfO₂ to HfO₂, which should shift nothing, yet its vacuum step lies 0.26 ± 0.05 V from that of the stack with no layer, for an unknown cause. So the zero of these shifts is unsure by about that much, and those from the blank were mostly more negative than the measured ones. This layer's mean shift is negative from the blank and positive from the stack with no layer, so the calculation doesn't show which way it moves a threshold.", "threshold_shift_of_all_cells_V": {"mean": -0.2, "standard_error": 0.069, "cells": 125, "mean_from_the_stack_with_no_layer": 0.067}, "r2SCAN": {"vacuum_step_hafnia_less_silica_eV": -1.807, "slab_gap_eV": 3.772, "highest_filled_state_shares": {"O": 0.94, "Si": 0.0, "Hf": 0.04, "Ta": 0.01, "Gd": 0.01}, "lowest_empty_state_shares": {"O": 0.15, "Si": 0.0, "Hf": 0.12, "Ta": 0.72, "Gd": 0.01}, "threshold_shift_V": -0.137, "largest_force_left_eV_per_angstrom": 0.148, "dopants": {"Gd": {"effective_coordination_number": 5.03, "oxygen_bond_angstrom": 2.244, "share_of_its_oxygens_on_Si": 0.1, "share_of_its_oxygens_on_Hf": 0.8}, "Ta": {"effective_coordination_number": 5.42, "oxygen_bond_angstrom": 1.961, "share_of_its_oxygens_on_Si": 0.22, "share_of_its_oxygens_on_Hf": 0.63}}, "Si_O_Si_bridges": 43, "oxygens_on_one_Si": 10, "O_O_bonds": 0}, "structure_from_the_learned_potentials": {"cell_angstrom": [10.5, 10.5, 30.0], "elements": "O O O O O Si Si O Si Si Si Si O O O O O O Si O O O Si O Si Si O Si Si O O O O O O Si O O O O Si O O O O Si Si Si O O O Si Si Si O O O O O O O Si O O O Si O O Si Si O O Hf Hf O Hf Hf O Hf O O O O O Hf O O O O Hf O O Hf Hf Hf Hf Hf O Hf O O Hf Hf O O O O O O O O Hf O O Hf O Hf O O O O O Hf O O Hf O O O O O Hf O O O O Hf O Hf O O O Hf O O O O O Ta O O Ta Gd O Ta O O Ta Ta O O Ta O O O O O Gd O O", "tags": "11100010101011010011110001001100010111001110101101010011110111000111000021212112221112111112212111112221211122222222222121111112212221112112122211111111111111111111111111", "positions_angstrom": [[7.17, 0.594, 9.657], [0.941, 7.937, 9.598], [0.74, 6.075, 11.426], [3.056, 2.138, 5.476], [9.836, 2.84, 7.769], [6.588, 8.017, 8.726], [0.127, 0.596, 11.172], [6.633, 6.939, 7.522], [2.557, 8.223, 9.466], [5.746, 5.693, 7.034], [5.932, 5.402, 13.23], [9.728, 3.36, 6.215], [9.412, 10.102, 10.674], [3.666, 2.35, 12.665], [7.892, 8.933, 8.571], [1.841, 4.249, 12.807], [4.562, 0.267, 6.644], [6.863, 2.815, 7.709], [7.674, 6.839, 11.216], [2.322, 2.346, 17.098], [8.01, 2.584, 13.702], [6.503, 7.308, 10.161], [1.737, 2.535, 6.31], [1.404, 1.349, 7.386], [3.181, 6.99, 6.889], [0.132, 6.552, 9.999], [0.522, 5.616, 8.718], [4.098, 9.515, 7.51], [8.964, 2.72, 12.426], [2.069, 8.568, 13.591], [2.936, 9.624, 8.662], [5.341, 8.984, 8.399], [10.031, 4.957, 6.34], [9.738, 4.121, 12.319], [1.696, 6.51, 6.488], [0.468, 5.096, 12.692], [3.072, 8.368, 11.016], [10.011, 4.912, 16.542], [3.284, 7.019, 8.524], [5.412, 4.876, 8.395], [4.643, 1.107, 12.877], [0.526, 1.558, 9.905], [7.014, 5.534, 12.007], [1.871, 3.975, 7.079], [4.475, 4.841, 12.718], [6.883, 3.196, 6.114], [10.165, 6.221, 15.615], [3.316, 3.841, 13.263], [3.531, 8.483, 6.388], [3.29, 3.755, 14.875], [0.426, 2.668, 5.354], [2.568, 9.307, 12.268], [5.512, 3.273, 8.509], [0.095, 1.511, 8.342], [1.437, 10.313, 11.678], [9.017, 6.586, 10.278], [0.067, 5.849, 14.068], [6.503, 8.763, 15.635], [6.562, 4.777, 5.985], [5.924, 0.959, 11.869], [7.995, 2.57, 11.126], [8.489, 10.216, 9.325], [9.449, 0.382, 8.244], [4.343, 6.039, 6.309], [8.344, 2.953, 5.507], [6.701, 1.743, 10.667], [5.602, 2.734, 10.016], [3.921, 10.164, 12.758], [0.892, 5.282, 7.18], [4.426, 1.811, 6.267], [4.299, 2.592, 7.69], [5.72, 2.302, 5.419], [7.444, 1.785, 24.216], [0.352, 2.673, 20.52], [2.191, 0.641, 24.635], [0.503, 8.154, 20.537], [3.944, 1.792, 24.215], [9.22, 6.778, 20.965], [9.123, 0.237, 19.182], [2.188, 5.895, 24.643], [0.441, 3.045, 22.637], [9.191, 8.335, 24.584], [3.672, 6.557, 18.974], [2.163, 6.889, 20.819], [3.958, 2.736, 20.474], [5.696, 0.641, 24.638], [4.079, 9.324, 19.037], [2.065, 9.872, 17.106], [9.177, 1.607, 20.782], [7.39, 2.866, 20.514], [9.184, 4.182, 21.028], [0.439, 5.57, 22.828], [3.939, 7.045, 24.213], [0.506, 3.216, 17.152], [9.192, 9.703, 23.106], [5.116, 7.156, 15.839], [7.817, 8.247, 17.064], [5.683, 4.11, 20.872], [7.492, 8.031, 20.525], [6.147, 7.208, 17.547], [9.189, 5.893, 24.646], [0.44, 1.788, 24.216], [5.693, 9.706, 23.11], [7.346, 1.424, 19.03], [5.691, 5.897, 24.642], [10.423, 1.753, 18.543], [10.08, 1.533, 12.372], [2.066, 1.645, 20.388], [7.444, 0.32, 22.818], [5.691, 3.083, 24.59], [9.192, 3.08, 24.598], [2.19, 9.709, 23.107], [2.188, 8.336, 24.579], [0.44, 8.296, 22.626], [7.442, 7.042, 24.215], [0.44, 0.323, 22.82], [9.191, 4.452, 23.123], [7.451, 3.043, 22.637], [5.687, 8.337, 24.585], [0.87, 7.265, 16.081], [3.942, 8.297, 22.627], [9.126, 9.404, 20.915], [3.974, 7.961, 20.514], [2.267, 9.408, 20.889], [8.307, 10.418, 14.15], [5.716, 0.212, 19.458], [7.354, 9.373, 18.938], [7.446, 8.292, 22.628], [3.94, 5.569, 22.83], [5.674, 1.617, 20.907], [3.945, 0.323, 22.822], [5.691, 4.457, 23.12], [2.193, 3.082, 24.59], [4.597, 5.39, 16.655], [0.277, 4.174, 19.119], [7.727, 4.385, 19.038], [0.439, 7.044, 24.212], [5.759, 9.404, 21.018], [2.391, 0.025, 18.969], [9.19, 0.636, 24.636], [0.427, 9.641, 19.178], [7.443, 5.569, 22.829], [2.188, 4.456, 23.119], [3.943, 3.045, 22.633], [4.091, 1.305, 18.956], [5.463, 1.178, 14.294], [3.908, 3.977, 18.857], [8.308, 6.986, 18.736], [2.168, 5.471, 19.304], [7.809, 1.774, 16.194], [7.898, 8.002, 12.276], [9.38, 0.557, 15.495], [5.68, 5.448, 18.804], [5.336, 2.812, 16.547], [6.606, 2.542, 15.076], [6.349, 4.384, 14.443], [5.808, 6.925, 20.468], [1.77, 8.814, 15.567], [9.289, 5.508, 19.51], [3.6, 8.285, 15.702], [0.404, 10.043, 15.015], [3.645, 3.68, 16.752], [9.009, 10.027, 17.098], [2.032, 4.846, 17.436], [0.487, 6.594, 19.075], [8.83, 7.125, 15.788], [5.705, 6.882, 13.893], [6.72, 9.172, 13.52], [2.236, 4.223, 20.859], [10.345, 2.187, 15.598]]}, "structure_after_r2SCAN": {"cell_angstrom": [10.5, 10.5, 30.0], "elements": "O O O O O Si Si O Si Si Si Si O O O O O O Si O O O Si O Si Si O Si Si O O O O O O Si O O O O Si O O O O Si Si Si O O O Si Si Si O O O O O O O Si O O O Si O O Si Si O O Hf Hf O Hf Hf O Hf O O O O O Hf O O O O Hf O O Hf Hf Hf Hf Hf O Hf O O Hf Hf O O O O O O O O Hf O O Hf O Hf O O O O O Hf O O Hf O O O O O Hf O O O O Hf O Hf O O O Hf O O O O O Ta O O Ta Gd O Ta O O Ta Ta O O Ta O O O O O Gd O O", "tags": "11100010101011010011110001001100010111001110101101010011110111000111000021212112221112111112212111112221211122222222222121111112212221112112122211111111111111111111111111", "positions_angstrom": [[7.203, 0.6, 9.637], [0.963, 7.95, 9.592], [0.72, 6.141, 11.448], [3.056, 2.138, 5.476], [9.836, 2.84, 7.769], [6.588, 8.017, 8.726], [0.176, 0.579, 11.146], [6.633, 6.939, 7.522], [2.574, 8.222, 9.453], [5.746, 5.693, 7.034], [6.058, 5.415, 13.127], [9.728, 3.36, 6.215], [9.443, 10.1, 10.664], [3.775, 2.363, 12.442], [7.892, 8.933, 8.571], [1.984, 4.283, 12.641], [4.562, 0.267, 6.644], [6.863, 2.815, 7.709], [7.756, 6.837, 11.149], [2.524, 2.375, 16.882], [8.129, 2.548, 13.665], [6.523, 7.339, 10.178], [1.737, 2.535, 6.31], [1.404, 1.349, 7.386], [3.181, 6.99, 6.889], [0.156, 6.568, 9.983], [0.522, 5.616, 8.718], [4.098, 9.515, 7.51], [9.06, 2.73, 12.38], [2.14, 8.547, 13.503], [2.936, 9.624, 8.662], [5.341, 8.984, 8.399], [10.031, 4.957, 6.34], [9.845, 4.123, 12.309], [1.696, 6.51, 6.488], [0.581, 5.089, 12.676], [3.142, 8.353, 10.977], [10.165, 5.056, 16.733], [3.284, 7.019, 8.524], [5.412, 4.876, 8.395], [4.714, 1.128, 12.806], [0.547, 1.562, 9.892], [7.154, 5.518, 11.925], [1.871, 3.975, 7.079], [4.624, 4.855, 12.56], [6.883, 3.196, 6.114], [10.349, 6.252, 15.63], [3.46, 3.849, 13.059], [3.531, 8.483, 6.388], [3.503, 3.698, 14.666], [0.426, 2.668, 5.354], [2.641, 9.314, 12.202], [5.512, 3.273, 8.509], [0.095, 1.511, 8.342], [1.501, 10.302, 11.61], [9.039, 6.584, 10.16], [0.296, 5.699, 14.156], [6.692, 8.829, 15.471], [6.562, 4.777, 5.985], [6.044, 0.94, 11.862], [8.076, 2.583, 11.089], [8.508, 10.202, 9.32], [9.449, 0.382, 8.244], [4.343, 6.039, 6.309], [8.344, 2.953, 5.507], [6.772, 1.76, 10.643], [5.648, 2.739, 10.02], [3.974, 10.198, 12.688], [0.892, 5.282, 7.18], [4.426, 1.811, 6.267], [4.299, 2.592, 7.69], [5.72, 2.302, 5.419], [7.772, 1.707, 23.976], [0.637, 2.624, 20.329], [2.519, 0.564, 24.396], [0.805, 8.099, 20.313], [4.272, 1.714, 23.976], [9.532, 6.714, 20.682], [9.43, 0.194, 18.991], [2.516, 5.817, 24.404], [0.769, 2.967, 22.397], [9.519, 8.257, 24.345], [3.985, 6.559, 18.761], [2.488, 6.841, 20.627], [4.27, 2.711, 20.262], [6.024, 0.563, 24.399], [4.408, 9.306, 18.838], [2.307, 9.937, 16.992], [9.489, 1.535, 20.596], [7.717, 2.818, 20.29], [9.509, 4.126, 20.773], [0.767, 5.492, 22.589], [4.267, 6.967, 23.973], [0.744, 3.222, 17.013], [9.52, 9.625, 22.867], [5.28, 7.272, 15.681], [8.013, 8.291, 16.874], [5.994, 4.049, 20.619], [7.817, 7.961, 20.295], [6.38, 7.226, 17.34], [9.517, 5.815, 24.406], [0.769, 1.71, 23.976], [6.021, 9.628, 22.87], [7.666, 1.377, 18.85], [6.019, 5.819, 24.403], [10.652, 1.778, 18.349], [10.167, 1.533, 12.349], [2.365, 1.624, 20.173], [7.772, 0.242, 22.578], [6.019, 3.005, 24.35], [9.52, 3.002, 24.359], [2.518, 9.631, 22.867], [2.516, 8.258, 24.339], [0.768, 8.218, 22.386], [7.77, 6.964, 23.976], [0.768, 0.245, 22.581], [9.519, 4.374, 22.884], [7.779, 2.965, 22.397], [6.016, 8.26, 24.345], [1.016, 7.357, 16.036], [4.27, 8.219, 22.387], [9.43, 9.327, 20.693], [4.322, 7.918, 20.284], [2.597, 9.341, 20.677], [8.535, 10.382, 13.999], [6.027, 0.191, 19.274], [7.653, 9.345, 18.746], [7.774, 8.214, 22.389], [4.268, 5.491, 22.59], [5.992, 1.577, 20.705], [4.273, 0.245, 22.583], [6.019, 4.379, 22.881], [2.521, 3.005, 24.351], [4.739, 5.493, 16.393], [0.684, 4.15, 18.978], [8.054, 4.309, 18.802], [0.768, 6.966, 23.973], [6.076, 9.34, 20.798], [2.723, -0.001, 18.836], [9.518, 0.558, 24.397], [0.738, 9.652, 19.034], [7.771, 5.491, 22.589], [2.516, 4.378, 22.88], [4.271, 2.967, 22.394], [4.403, 1.29, 18.775], [5.476, 1.284, 14.249], [4.091, 3.998, 18.672], [8.585, 6.972, 18.478], [2.498, 5.449, 19.155], [7.898, 1.674, 16.083], [8.072, 7.986, 12.196], [9.556, 0.646, 15.321], [5.992, 5.38, 18.513], [5.592, 3.009, 16.555], [6.706, 2.572, 15.028], [6.498, 4.402, 14.322], [6.137, 6.875, 20.206], [1.936, 8.885, 15.464], [9.612, 5.465, 19.176], [3.786, 8.426, 15.504], [0.67, 10.228, 14.903], [3.802, 3.778, 16.543], [9.274, 10.042, 16.905], [2.264, 4.893, 17.192], [0.828, 6.594, 18.867], [8.992, 7.122, 15.629], [5.824, 6.907, 13.759], [6.863, 9.25, 13.328], [2.584, 4.178, 20.708], [10.437, 2.348, 15.456]]}, "run_times": ["melt and quench of 2 cells with the learned potential PET-MAD, 64 runs (170 atoms): 2,797 to 6,468 s each on 4 vCPUs (AMD EPYC, Intel Xeon).", "r²SCAN relaxation in VASP, 127 runs (170 atoms): 1,144 to 11,300 s each on 16 vCPUs (AMD EPYC, Intel Xeon).", "HSE06 single point in VASP, 4 runs (170 atoms): 1,618 to 2,633 s each on 16 vCPUs (AMD EPYC)."]}